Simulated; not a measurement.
{"formula": "Mo5O12F3", "space_group": "P1", "property": "orbital make-up of the electronic states", "method": {"name": "r²SCAN+U (U = 2.7 eV on Mo), with Löwdin's projections of the states", "program": "our DFT code", "known_error": "In our tests on eleven compounds of Cr to Ni, VASP's U, which acts on other orbitals than our DFT code's, gave the d states 1 to 9 points more of the valence edge, in one made the lowest empty state another band's, and moved the d states' centre up by up to 0.4 eV and the anion's p down by up to 0.6 in the five where those were compared, while another choice of orbitals often changes a share by 10 to 60% of itself."}, "notes": ["Our DFT code projects the states on free atoms' orbitals, made orthogonal by Löwdin's method, and our own script averages over energy, so counts and shares are approximate.", "A shell's centre is the mean energy of the middle 80% of its filled states, over all its element's atoms, and its marks are the means around their 10% and 90% points. Its count includes its share of the bonds, so a formally empty shell has one too.", "What a shell has below the lowest energy that is counted, as in the 2s bands of N, O and F, is left out, so its count can be short.", "Energies are from the valence-band top, and states are counted down to −12 eV. A shell may have gaps between its marks, so its centre is a mean and needn't be a level. Weight in a distant band can pull a mark far out, and the centre too.", "The U lowers the filled states of the shell that it acts on and raises the empty ones, so these figures depend on its size.", "The shares of the highest filled and the lowest empty state are means over any states that are degenerate with them. Those within 0.3 eV can differ, since a flatter band nearby can outweigh that state.", "The rest of the states lies in shells that aren't named, such as most elements' outer s, or in no orbital, as between the atoms. Most metals' empty p shells aren't projected on, so their neighbours' counts and shares take in part of that weight.", "The remaining notes are on the crystal's structure and ground state.", "The gap in r²SCAN+U may be too narrow, but a U on Mo or W can also open a gap in a crystal that is really a metal.", "r²SCAN+U can choose the wrong magnetic order, or give one to a crystal that really has none.", "A U can give moments to a compound with one d electron that really has none, as it does the metal SrVO₃, and VO₂, whose ions really pair."], "caution": "The crystal's structure or ground state is in some doubt; see the notes after the results.", "structure": {"cell": {"a": 5.524, "b": 6.68, "c": 8.439, "alpha": 76.7, "beta": 71.12, "gamma": 89.65}, "sites": [["Mo", "1a", 0, 0, 0], ["Mo", "1a", 0.1124, 0.8058, 0.5985], ["Mo", "1a", 0.4208, 0.6283, 0.1909], ["Mo", "1a", 0.5287, 0.4202, 0.7947], ["Mo", "1a", 0.7677, 0.2216, 0.3913], ["O", "1a", 0.0782, 0.9111, 0.7884], ["O", "1a", 0.1664, 0.8147, 0.0951], ["O", "1a", 0.2747, 0.7175, 0.3981], ["O", "1a", 0.281, 0.2125, 0.8922], ["O", "1a", 0.3677, 0.6072, 0.6961], ["O", "1a", 0.4774, 0.5112, 0.9924], ["O", "1a", 0.5896, 0.4313, 0.2904], ["O", "1a", 0.6697, 0.8264, 0.0884], ["O", "1a", 0.6823, 0.3137, 0.595], ["O", "1a", 0.8662, 0.6075, 0.6962], ["O", "1a", 0.8755, 0.1212, 0.1962], ["O", "1a", 0.9542, 0.0012, 0.4998], ["F", "1a", 0.0882, 0.4192, 0.2944], ["F", "1a", 0.4575, 0.024, 0.4909], ["F", "1a", 0.784, 0.2138, 0.8937]], "relaxed_in": "r²SCAN+U (U = 2.7 eV on Mo)", "starting_structure": "a calculated one from the Alexandria database"}, "values": {"filled_shells": {"Mo 4d": {"electrons_per_atom": 3.4, "centre_eV": -5.62, "lower_mark_eV": -7.8, "upper_mark_eV": -1.8}, "O 2p": {"electrons_per_atom": 4.7, "centre_eV": -4.37, "lower_mark_eV": -7.1, "upper_mark_eV": -2.3}, "F 2p": {"electrons_per_atom": 5.6, "centre_eV": -5.25, "lower_mark_eV": -7.4, "upper_mark_eV": -3.5}}, "shares_within_0.3_eV_of_the_valence_band_top_percent": {"Mo 4d": 63, "O 2p": 34, "F 2p": 1, "the rest": 2}, "shares_within_0.3_eV_of_the_conduction_band_bottom_percent": {"Mo 4d": 75, "O 2p": 21, "F 2p": 2, "the rest": 3}, "shares_of_the_highest_filled_state_percent": {"Mo 4d": 59, "O 2p": 37, "F 2p": 1, "the rest": 3}, "shares_of_the_lowest_empty_state_percent": {"Mo 4d": 81, "O 2p": 15, "F 2p": 1, "the rest": 2}}, "ground_state": {"method": "r²SCAN+U", "program": "our DFT code", "energy_above_hull_meV_per_atom": 4, "magnetic_order": "antiferromagnetic"}, "notes_on_the_results": {"notes": ["The remaining notes are on the crystal's structure and ground state.", "The electrons with a U may settle in several states, and this is the lowest that a search found in this cell."]}, "run_times": {"this_property": ["Our DFT code, r²SCAN+U single point with density of states (40 atoms, 60 k-points, 378-point k-mesh for the density of states, spin-polarised): 15 min on 16 vCPUs (AMD EPYC)."]}}